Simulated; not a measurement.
{"formula": "La2Au4ZnSi3", "space_group": "P-4m2", "property": "band gap", "method": {"name": "HSE06, without phonons or spin–orbit coupling", "program": "dft", "known_error": "In our tests HSE06 closed several narrow gaps, of up to 0.3 eV, and an optical one of 0.75 eV. A zero can also be false where the real crystal has a lower symmetry."}, "structure": {"cell": {"a": 4.372, "c": 10.355}, "sites": [["La", "2g", 0, 0.5, 0.2478], ["Au", "1a", 0, 0, 0], ["Au", "1b", 0.5, 0.5, 0], ["Au", "2g", 0, 0.5, 0.6294], ["Zn", "1c", 0.5, 0.5, 0.5], ["Si", "1d", 0, 0, 0.5], ["Si", "2g", 0, 0.5, 0.8667]], "relaxed_in": "r²SCAN", "starting_structure": "a calculated one from the Alexandria database"}, "values": {"band_gap_eV": 0.0, "band_gap_with_spin_orbit_eV": null}, "ground_state": {"method": "r²SCAN", "program": "dft", "energy_above_hull_meV_per_atom": 0, "band_gap_eV": 0.0, "band_gap_with_spin_orbit_eV": 0.0, "magnetic_order": "none"}, "notes_on_the_results": {"notes": ["HSE06 with spin–orbit coupling wasn't run, since so plain a metal would have no gap with it either."]}, "run_times": {"this_property": ["HSE06 single point with band energies (10 atoms, 72 k-points, bands at 8 k-points): 35 s on 16 vCPUs (AMD EPYC)."]}}